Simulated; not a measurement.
{"formula": "Ti2Ni2Cu2InAl", "space_group": "P-4m2", "property": "relaxed structure and formation energy", "method": {"name": "r²SCAN", "program": "dft", "known_error": "On alloys and other crystals with few anions or none in our tests, it missed measured formation enthalpies by 0.05 eV per atom and volumes by 1.5% on average. Its competing phases and elements may have used any of our builds. Put on one zero, their energies agreed within 0.13 meV per atom in nine of ten, but about one magnetic run in fifty ended in another state."}, "notes": ["A learned potential took the relaxation's first steps, and DFT finished it. No distortion of lower symmetry was looked for, except any that an order of spins or orbitals brings, so the crystal may be unstable against one.", "The hull is built from a list of measured and predicted phases of these elements, in the same method. Most of those were relaxed by a learned potential and then loosely by DFT, which in a few left the potential's cell as it was.", "In our tests the cohesive energies of 22 transition metals missed by 0.4 eV per atom on average, and a compound carries its elements' errors in proportion.", "The states at the Fermi level are averaged over about 0.1 eV.", "A label such as Ti1 counts that element's sites, in the structure's order.", "Our list of phases has no other structure of this formula, so none was compared."], "structure": {"cell": {"a": 4.237, "c": 6.076}, "sites": [["Ti", "1a", 0, 0, 0], ["Ti", "1c", 0.5, 0.5, 0.5], ["Ni", "2g", 0, 0.5, 0.2702], ["Cu", "2g", 0, 0.5, 0.731], ["In", "1b", 0.5, 0.5, 0], ["Al", "1d", 0, 0, 0.5]], "relaxed_in": "r²SCAN", "before_relaxation": {"source": "a calculated one from the Open Quantum Materials Database", "space_group": "P-4m2", "cell": {"a": 4.264, "c": 6.056}, "sites": [["Ti", "1a", 0, 0, 0], ["Ti", "1c", 0.5, 0.5, 0.5], ["Ni", "2g", 0, 0.5, 0.2711], ["Cu", "2g", 0, 0.5, 0.7316], ["In", "1b", 0.5, 0.5, 0], ["Al", "1d", 0, 0, 0.5]]}}, "values": {"formation_energy_eV_per_atom": -0.394, "energy_above_hull_meV_per_atom": 6, "cohesive_energy_eV_per_atom": 4.45, "band_gap_eV": 0.0, "states_at_fermi_level_per_eV_per_atom": 0.48, "unenhanced_sommerfeld_coefficient_mJ_per_K2_per_mol_of_atoms": 1.13, "density_g_per_cm3": 7.34, "volume_Å3_per_atom": 13.63, "magnetic_order": "none", "dimensions_of_bonding": 3, "is_polar": false, "nearest_neighbours_Å": {"Ni–Al": 2.54, "Ti–Cu": 2.54, "Ti–Ni": 2.54, "Cu–In": 2.68}, "neighbours": {"Ti1": "4 Cu at 2.68 Å, 4 Ni at 2.68 Å, 4 In at 3.00 Å and 2 Al at 3.04 Å", "Ti2": "4 Ni at 2.54 Å, 4 Cu at 2.54 Å, 4 Al at 3.00 Å and 2 In at 3.04 Å", "Ni": "4 Ti (2 at 2.54 and 2 at 2.68 Å), 2 Al at 2.54 Å, 2 In at 2.68 Å and 5 Cu (1 at 2.80 and 4 at 3.00 Å)", "Cu": "4 Ti (2 at 2.54 and 2 at 2.68 Å), 2 Al at 2.54 Å, 2 In at 2.68 Å and 5 Ni (1 at 2.80 and 4 at 3.00 Å)", "In": "4 Cu at 2.68 Å, 4 Ni at 2.68 Å and 6 Ti (4 at 3.00 and 2 at 3.04 Å)", "Al": "4 Ni at 2.54 Å, 4 Cu at 2.54 Å and 6 Ti (4 at 3.00 and 2 at 3.04 Å)"}, "lowest_mixture_of_other_formulas": [{"formula": "TiNiCuAl", "space_group": "F-43m", "share_of_atoms": 0.375, "formation_energy_eV_per_atom": -0.502, "structure_is_from": "Alexandria"}, {"formula": "Ti2Ni2In", "space_group": "P4_2/mnm", "share_of_atoms": 0.234, "formation_energy_eV_per_atom": -0.444, "structure_is_from": "the Materials Project"}, {"formula": "Cu", "share_of_atoms": 0.156}, {"formula": "Ni2TiAl", "space_group": "Fm-3m", "share_of_atoms": 0.125, "formation_energy_eV_per_atom": -0.636, "structure_is_from": "the Materials Project"}, {"formula": "Ti2In5", "space_group": "P4/mbm", "share_of_atoms": 0.109, "formation_energy_eV_per_atom": -0.251, "structure_is_from": "the Materials Project"}], "energy_above_that_mixture_meV_per_atom": 6}, "notes_on_the_results": {"notes": ["The formation energy is relative to ω-Ti (lower in r²SCAN than its usual form), ferromagnetic fcc Ni, fcc Cu, tetragonal In and fcc Al.", "No lower state came from starting with parallel or opposed spins."]}, "run_times": {"relaxation_and_ground_state": ["The learned potential PET-OMat, first guess at the structure, which DFT may not use (8 atoms): 12 s on 4 vCPUs (AMD EPYC).", "r²SCAN single point, 11 runs: from 7 s (8 atoms, 300 k-points, light settings) to 35 s (16 atoms, 144 k-points, spin-polarised, light settings) on 4 vCPUs (AMD EPYC), summing to 3.3 min.", "r²SCAN single point, 2 runs (16 atoms, spin-polarised, light settings): 13 s (150 k-points) and 17 s (144 k-points) on 16 vCPUs (AMD EPYC).", "r²SCAN relaxation (8 atoms, 360 k-points, 4 steps): 22 s on 4 vCPUs (AMD EPYC).", "r²SCAN relaxation (8 atoms, 810 k-points, 4 steps): 9 s on 16 vCPUs (AMD EPYC).", "r²SCAN single point with band energies (8 atoms, 392 k-points, bands at 193 k-points): 26 s on 4 vCPUs (AMD EPYC).", "Together these used 27 vCPU-minutes."]}}